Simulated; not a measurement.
{"formula": "Rb2PtCl4", "space_group": "P4/mmm", "property": "orbital make-up of the electronic states", "method": {"name": "r²SCAN+rVV10, with Löwdin's projections of the states", "program": "our DFT code", "known_error": "In our tests on 61 crystals, our DFT code and VASP agreed within 0.05 eV on a centre and 1 point on a share nine times in ten, but another choice of orbitals often changes a share by 10 to 60% of itself, and typically moves a centre by 0.1 eV, or by 0.3 for an early metal's d and 0.7 for a metal's p."}, "notes": ["Our DFT code projects the states on free atoms' orbitals, made orthogonal by Löwdin's method, and our own script averages over energy, so counts and shares are approximate.", "A shell's centre is the mean energy of the middle 80% of its filled states, over all its element's atoms, and its marks are the means around their 10% and 90% points. Its count includes its share of the bonds, so a formally empty shell has one too.", "Energies are from the valence-band top, and states are counted down to −12 eV, or −17 for Rb 4p and Cl 3p. A shell may have gaps between its marks, so its centre is a mean and needn't be a level. Weight in a distant band can pull a mark far out, and the centre too.", "The shares of the highest filled and the lowest empty state are means over any states that are degenerate with them. Those within 0.3 eV can differ, since a flatter band nearby can outweigh that state.", "The rest of the states lies in shells that aren't named, such as most elements' outer s, or in no orbital, as between the atoms. Most metals' empty p shells aren't projected on, so their neighbours' counts and shares take in part of that weight.", "These states are calculated without spin–orbit coupling, which would split Pt 5d and Rb 4p.", "The remaining notes are on the crystal's structure and ground state.", "In our tests on compounds of Rh, Ir, Pd, Pt or Au with oxygen or a halogen, the gap in r²SCAN+rVV10 was typically 30 to 50% narrower than HSE06's, which may itself be too wide.", "With spin–orbit coupling a gap in r²SCAN+rVV10 is usually too narrow, so it needn't be nearer the real one than the gap without."], "structure": {"cell": {"a": 7.11, "c": 4.317}, "sites": [["Rb", "2e", 0, 0.5, 0.5], ["Pt", "1a", 0, 0, 0], ["Cl", "4j", 0.2302, 0.2302, 0]], "relaxed_in": "r²SCAN+rVV10", "starting_structure": "a calculated one, made by putting other elements into a structure from the Materials Project or the Crystallography Open Database and relaxing it with the learned potential PET-OMat"}, "values": {"filled_shells": {"Rb 4p": {"electrons_per_atom": 6.0, "centre_eV": -9.53, "lower_mark_eV": -9.6, "upper_mark_eV": -9.4}, "Pt 5d": {"electrons_per_atom": 8.6, "centre_eV": -1.47, "lower_mark_eV": -4.7, "upper_mark_eV": -0.1}, "Cl 3p": {"electrons_per_atom": 5.5, "centre_eV": -2.71, "lower_mark_eV": -4.7, "upper_mark_eV": -0.9}}, "shares_within_0.3_eV_of_the_valence_band_top_percent": {"Pt 5d": 66, "Cl 3p": 31, "the rest": 3}, "shares_within_0.3_eV_of_the_conduction_band_bottom_percent": {"Pt 5d": 48, "Cl 3p": 42, "the rest": 10}, "shares_of_the_highest_filled_state_percent": {"Pt 5d": 63, "Cl 3p": 36, "the rest": 1}, "shares_of_the_lowest_empty_state_percent": {"Pt 5d": 48, "Cl 3p": 41, "the rest": 12}}, "ground_state": {"method": "r²SCAN+rVV10", "program": "our DFT code", "energy_above_hull_meV_per_atom": 28, "magnetic_order": "none"}, "notes_on_the_results": {"notes": ["The highest energy at which Rb 4p holds most of the states is −9.41 eV, and the next band begins 4.05 eV above that."]}, "run_times": {"this_property": ["Our DFT code, r²SCAN+rVV10 single point with density of states (7 atoms, 96 k-points, 832-point k-mesh for the density of states): 13 s on 16 vCPUs (Intel Xeon)."]}}